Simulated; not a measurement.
{"formula": "LiO2", "space_group": "P2_1/c", "property": "phonon spectrum", "method": {"name": "harmonic phonons by finite displacements in r²SCAN", "program": "Our DFT code for the forces and phonopy 4.13 for the interpolation, with our own scripts for the force constants and sums", "known_error": "In our tests of r²SCAN, 11 of 136 crystals with a measured structure had an imaginary mode, and in 7 crystals whose lowest mode was at 20i to 73i cm⁻¹, VASP's lay within 9 cm⁻¹ of it."}, "notes": ["The force constants are from frozen waves at 8 distinct wavevectors, on a superlattice that is at least 9 Å across. The softest waves were calculated again with more k-points.", "The electrons are smeared by 0.15 eV, which weakens any anomaly that comes from the Fermi surface.", "The zone's boundary is listed only where a wave doubles the cell.", "The k-points can move a metal's low modes far: in our tests a denser mesh raised one by half in one metal, and made a large imaginary one real in another.", "The spectrum is that of this magnetic state, and weak moments that the real metal lacks could hide an instability.", "The dispersion's lines are in the reciprocal axes of the conventional cell, and run from Γ up to the wave that doubles the primitive cell. A point with * is interpolated, which is least sure for the lowest branches, and can make a real mode imaginary. On a superlattice under 10 Å across, a low mode with * can be off by half or more, as one was in our test of HfVGe.", "A negative frequency is an imaginary one.", "Wavevectors q are in the reciprocal axes of the conventional cell.", "The remaining notes are on the crystal's structure and ground state.", "r²SCAN can give a metal moments that are too large, or that the real one lacks, and can choose the wrong order."], "caution": "Some of these results are doubtful; see the notes after them.", "structure": {"cell": {"a": 4.549, "b": 4.818, "c": 6.292, "beta": 114.83}, "sites": [["Li", "4e", 0.2154, 0.1865, 0.2039], ["O", "4e", 0.0945, 0.7232, 0.6543], ["O", "4e", 0.3242, 0.5873, 0.2002]], "relaxed_in": "r²SCAN", "starting_structure": "a guess, made by putting other elements into another crystal's structure, and relaxing or resizing it with learned potentials"}, "values": {"has_imaginary_modes": true, "most_imaginary_frequency_cm-1": -28, "most_imaginary_at": "q = (1/2, 0, 0)", "highest_frequency_cm-1": 1246, "optical_frequencies_at_gamma_cm-1": [65, 96, 134, 138, 170, 172, 199, 213, 215, 218, 234, 244, 248, 275, 279, 283, 330, 338, 352, 369, 380, 424, 425, 429, 431, 439, 462, 466, 468, 1057, 1096, 1113, 1246], "frequencies_at_zone_boundary_cm-1": {"q = (1/2, 0, 0)": [-28, 77, 118, 125, 144, 163, 178, 183, 190, 201, 203, 209, 210, 229, 235, 255, 275, 301, 305, 306, 312, 316, 331, 342, 392, 417, 433, 443, 445, 452, 471, 480, 1055, 1117, 1136, 1175], "q = (0, 0, 1/2)": [48, 48, 68, 68, 101, 101, 146, 146, 207, 207, 218, 218, 220, 220, 242, 242, 279, 279, 314, 314, 345, 345, 367, 367, 423, 423, 433, 433, 449, 449, 471, 471, 1075, 1075, 1191, 1191], "q = (0, 1/2, 0)": [76, 76, 135, 135, 144, 144, 154, 154, 199, 199, 218, 218, 231, 231, 254, 254, 272, 272, 278, 278, 297, 297, 326, 326, 426, 426, 433, 433, 453, 453, 468, 468, 1089, 1089, 1168, 1168], "q = (1/2, 0, 1/2)": [81, 81, 123, 123, 145, 145, 186, 186, 200, 200, 209, 209, 221, 221, 230, 230, 289, 289, 308, 308, 318, 318, 326, 326, 400, 400, 440, 440, 452, 452, 476, 476, 1077, 1077, 1160, 1160], "q = (1/2, 1/2, 0)": [89, 89, 134, 134, 143, 143, 174, 174, 188, 188, 225, 225, 238, 238, 262, 262, 273, 273, 286, 286, 306, 306, 333, 333, 368, 368, 400, 400, 470, 470, 483, 483, 1093, 1093, 1146, 1146], "q = (0, 1/2, 1/2)": [113, 113, 123, 123, 147, 147, 156, 156, 196, 196, 223, 223, 229, 229, 239, 239, 273, 273, 282, 282, 303, 303, 324, 324, 425, 425, 429, 429, 459, 459, 467, 467, 1114, 1114, 1148, 1148], "q = (1/2, 1/2, 1/2)": [119, 119, 136, 136, 156, 156, 168, 168, 189, 189, 218, 218, 236, 236, 263, 263, 265, 265, 280, 280, 312, 312, 321, 321, 375, 375, 402, 402, 470, 470, 482, 482, 1101, 1101, 1136, 1136]}, "dispersion_cm-1": {"(ζ, 0, 0)": {"ζ = 0": [0, 0, 0, 65, 96, 134, 138, 170, 172, 199, 213, 215, 218, 234, 244, 248, 275, 279, 283, 330, 338, 352, 369, 380, 424, 425, 429, 431, 439, 462, 466, 467, 1057, 1096, 1113, 1246], "ζ = 1/4*": [-13, 90, 91, 105, 124, 129, 145, 163, 177, 184, 215, 217, 225, 231, 239, 250, 276, 284, 290, 323, 334, 342, 345, 360, 405, 418, 437, 439, 441, 458, 468, 473, 1072, 1080, 1128, 1218], "ζ = 1/2": [-28, 77, 118, 125, 144, 163, 178, 183, 190, 201, 203, 209, 210, 229, 235, 255, 275, 301, 305, 306, 312, 316, 331, 342, 392, 417, 433, 443, 445, 452, 471, 480, 1055, 1117, 1136, 1175]}, "(0, ζ, 0)": {"ζ = 0": [0, 0, 0, 65, 96, 134, 138, 170, 172, 199, 213, 215, 218, 234, 244, 248, 275, 279, 283, 330, 338, 352, 369, 380, 424, 425, 429, 431, 439, 462, 466, 467, 1057, 1096, 1113, 1246], "ζ = 1/4*": [31, 78, 97, 99, 117, 139, 158, 167, 183, 184, 198, 214, 218, 242, 244, 246, 271, 279, 280, 315, 325, 329, 346, 356, 426, 427, 430, 439, 442, 459, 465, 466, 1078, 1093, 1118, 1224], "ζ = 1/2": [76, 76, 135, 135, 144, 144, 154, 154, 199, 199, 218, 218, 231, 231, 254, 254, 272, 272, 278, 278, 297, 297, 326, 326, 426, 426, 433, 433, 453, 453, 468, 468, 1089, 1089, 1168, 1168]}, "(0, 0, ζ)": {"ζ = 0": [0, 0, 0, 65, 96, 134, 138, 170, 172, 199, 213, 215, 218, 234, 244, 248, 275, 279, 283, 330, 338, 352, 369, 380, 424, 425, 429, 431, 439, 462, 466, 467, 1057, 1096, 1113, 1246], "ζ = 1/4*": [26, 33, 53, 61, 92, 127, 138, 160, 186, 204, 213, 216, 228, 229, 236, 248, 277, 279, 293, 326, 339, 353, 368, 372, 423, 424, 428, 437, 439, 456, 469, 470, 1063, 1085, 1143, 1231], "ζ = 1/2": [48, 48, 68, 68, 101, 101, 146, 146, 207, 207, 218, 218, 220, 220, 242, 242, 279, 279, 314, 314, 345, 345, 367, 367, 423, 423, 433, 433, 449, 449, 471, 471, 1075, 1075, 1191, 1191]}}, "density_of_states": {"bin_width_cm-1": 100, "percent_of_modes": [6, 21, 26, 15, 20, 0, 0, 0, 0, 0, 4, 6, 1], "percent_imaginary": 0.1}, "mean_frequency_cm-1": null, "zero_point_energy_meV_per_atom": null, "vibrational_entropy_J_per_K_mol_atoms": null, "isochoric_heat_capacity_J_per_K_mol_atoms": null}, "ground_state": {"method": "r²SCAN", "program": "our DFT code", "energy_above_hull_meV_per_atom": 78, "magnetic_order": "ferromagnetic", "kind_of_order_is_decided_in_this_method": false}, "notes_on_the_results": {"notes": ["There are imaginary modes at 1 of the 8 wavevectors that were calculated. The lowest calculated mode is 28i cm⁻¹ at q = (1/2, 0, 0). It has 83% of its kinetic energy on O and 17% on Li, and moves the atoms mostly along c. So in r²SCAN the crystal would distort at 0 K, but that functional can invent such a mode in a magnetic metal. In our test it gave a stable ferromagnet (hcp Co) a mode of about 250i cm⁻¹ in two codes, where PBEsol has a real one at 266 cm⁻¹.", "The sums over the modes don't count as values, since they need every mode to be real. With every imaginary mode taken as a real one of the same size, the sums over the zone give a mean frequency of 368 cm⁻¹, a zero-point energy of 68.4 meV per atom, and at 298 K an entropy of 20.6 and a heat capacity of 19.3 J/(K·mol of atoms). The lowest gap in the spectrum runs from 484 to 1055 cm⁻¹.", "It's calculated as a metal, without LO–TO splitting, so if the real crystal has a gap, the top of each band of modes may be too low.", "The forces are those of its calculated ferromagnetic order at 0 K.", "The remaining notes are on the crystal's structure and ground state.", "The crystal's relaxation moved far from the starting structure.", "Another structure of this formula, one from the Materials Project in space group Pnnm, lies 38 meV per atom below the crystal.", "The magnetic order is undecided, since the lowest states are too close to rank with confidence.", "The gap depends on the order: in r²SCAN and on the same k-points, another state, with opposed spins and no net moment, has a gap of 0.31 eV.", "The crystal's O₂ or O₃ groups have unpaired electrons, which r²SCAN spreads into a band. The superoxides of K, Rb and Cs are really insulators (Kováčik et al., 2012, arXiv:1206.1423), and this crystal may well be one too."]}, "run_times": {"this_property": ["Our DFT code, r²SCAN single point, 103 runs (spin-polarised): from 16 s (12 atoms, 576 k-points) to 1.8 min (24 atoms, 576 k-points) on 16 vCPUs, summing to 91 min.", "phonopy, phonon spectrum and thermal properties from given force constants (12 atoms): 2 s on 4 vCPUs (AMD EPYC).", "phonopy, phonon density of states from given force constants (12 atoms): 2 s on 4 vCPUs (AMD EPYC).", "phonopy, phonon dispersion from given force constants (12 atoms): 2 s on 4 vCPUs (AMD EPYC).", "Together these used 24 vCPU-hours."]}}